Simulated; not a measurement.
{"formula": "Hf6SnSb2", "space_group": "P-62m", "property": "optical response and colour of a metal", "method": {"name": "r²SCAN", "program": "dft", "known_error": "In our tests on 21 metals, its reflectance near 633 nm missed the measured one by 4 percentage points in the median, but by 19 to 28 in copper, TiN and AuAl₂, and in an earlier test by 38 in VN."}, "notes": ["The spectrum is that of independent particles, without local fields or spin–orbit coupling. The free electrons' damping isn't calculated, but taken as 0.1 eV. The transitions between bands are smeared by 0.1 eV, and their lifetimes, which would smooth peaks and dips, are left out.", "A reflectance is a flat surface's at normal incidence, and the colour is that of its mirror reflection in daylight. They and ε are means over polarisations. The film is free-standing and has that mean ε, and the sunlight is AM1.5G. The sphere is far smaller than the wavelength, and a value for a range is a mean over photon energy. The dip is the lowest clear local minimum from 390 to 750 nm, and its place is only rough.", "The lowest plasmon is taken as the first energy at which ε₁ rises through zero with an ε₂ under 2, or under 5 if that zero is sharp. The strongest peak of energy loss can lie far higher. Over 8 eV ε₁ often grazes zero, so the plasmon can be many eV wide, and another zero could have counted. Its energy hasn't been tested against measurement."], "structure": {"cell": {"a": 7.564, "c": 3.993}, "sites": [["Hf", "3f", 0.4063, 0, 0], ["Hf", "3g", 0.7446, 0, 0.5], ["Sn", "1a", 0, 0, 0], ["Sb", "2d", "1/3", "2/3", 0.5]], "relaxed_in": "r²SCAN", "starting_structure": "a calculated one from the Alexandria database"}, "values": {"unscreened_plasma_energy_of_free_electrons_eV": 1.62, "polarisation_of_plasmon_and_onset": "none, as they are those of the mean ε", "lowest_plasmon_eV": 17.53, "interband_onset_eV": null, "reflectance_percent": {"450 nm": 41, "550 nm": 61, "633 nm": 62, "650 nm": 63}, "permittivity_at_633_nm": {"ε1": -5.2, "ε2": 28}, "dip_in_reflectance": {"wavelength_nm": 410, "reflectance_percent": 34}, "interband_ε2": {"0.5 eV": 43, "0.75 eV": 39, "1 eV": 32, "1.25 eV": 26, "1.5 eV": 39, "2 eV": 26, "3 eV": 8.5, "5 eV": 7.7}, "plasmonic_quality_−ε1/ε2_at_633_nm": 0.19, "colour_CIELAB": {"L*": 82, "a*": -6, "b*": 18, "C*": 18}, "sunlight_absorbed_by_an_opaque_piece_percent": 44, "daylight_through_a_10_nm_film_percent": 22, "width_of_hyperbolic_range_eV": 0.0, "absorption_of_a_small_sphere_in_water_um2_per_um3": {"400 to 700 nm": 18, "700 to 1350 nm": 3.3}, "mean_interband_ε2_from_800_to_2500_nm": 35}, "ground_state": {"method": "r²SCAN", "program": "dft", "energy_above_hull_meV_per_atom": 42, "magnetic_order": "none"}, "notes_on_the_results": {"notes": ["The free electrons' plasma energy is 1.62 eV (1.6 across c and 1.7 along c). The mean ε₁ first rises through zero at 0.12 eV, but with an ε₂ of 146 that is too damped to count as a plasmon. The lowest zero that is sharp, or has little loss, is the plasmon at 17.53 eV.", "Up to 8 eV, the mean ε₂ of the transitions between bands has local peaks of 40 at 1.6 eV and 15 at 3.7 eV. It is already over 1 at 0.3 eV, the lowest energy that is looked at, so no onset is given. A clear window, in which it stays under 1 just above the plasmon, is looked for only where the plasmon lies under 5 eV.", "At 633 nm, depending on the polarisation, it reflects 63% across c and 60% along c, a contrast of 4 points by the unrounded values.", "Between 0.5 and 5 eV, a small sphere of it in water absorbs with its most prominent peak at 2.65 eV, where its cross-section for each volume is 28 μm² per μm³ and ε is −1.9 + 9.1i for the polarisation that absorbs most. By 5 eV that cross-section has risen further, to 58. The sphere's plasmon needs ε₁ near −3.5 and a small ε₂.", "From 4.34 eV to 4.92 eV, ε₁ is negative for one polarisation and positive for another, and that is the widest of several such stretches. But to count as hyperbolic it has to be larger in size than ε₂ in both, and no such range is 0.05 eV wide. Within that stretch it comes nearest at 4.56 eV, where ε is −2.3 + 8.2i across c and 1.4 + 10i along c."]}, "run_times": {"this_property": ["r²SCAN single point with independent-particle optics (9 atoms, 396 k-points, 188 bands, k·p interpolation between the k-points): 2.8 min on 4 vCPUs (Intel Xeon)."]}}